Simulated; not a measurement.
{"step": "Mo(CO)6* → Mo(CO)5* + CO*", "face": "tetragonal MoSi₂(112)", "about": "Part of a network of reactions for the thermal atomic layer deposition of MoSi2 on itself. The slab was cut from the crystal at rev-vdW-DF2's lattice (a = 3.215, c = 7.867 Å), and is 8.3 Å thick, with its lowest 57% of atoms held and Si outermost. In rev-vdW-DF2 it had the lowest surface energy of 19 endings of 9 low-index faces that aren't polar, each in its smallest cell, at chemical potentials midway between those of the film's equilibria with its two neighbouring solids. In rev-vdW-DF2's tests of this slab with Cl, CO and an adatom, a finer k-mesh than the energies' moved an energy of adsorption by up to 0.02 eV (1.8%), a wider cell (where the site was the same) by 0.03 eV (2.3%), and more held layers by 0.09 eV (7.4%), where the percentages are of those energies' mean size. Its outer atoms shift off their symmetric places, in patterns that lie within 0.02 eV a cell of one another. The film is taken to be this form of the crystal, though it may grow in another, or be amorphous.", "method": "Plane-wave PAW DFT in our DFT code. rev-vdW-DF2 made the structures and vibrations, from starts that learned potentials proposed, and r²SCAN+rVV10, optB88-vdW and RPBE are single points on those structures. optB88-vdW is close kin to rev-vdW-DF2, so their agreement shows little, and RPBE has no dispersion, so it binds large fragments too weakly. A star marks what is adsorbed. Each fragment is alone in its cell on a clean face, where a film that grows is crowded and rough. Energies are electronic, with no zero-point energy unless they say so. The slab is Mo32Si80, with its lowest 64 atoms held, in a cell of 1.65 nm² by 27.5 Å, with a dipole correction. Its k-mesh is 2×2 shifted for structures and 2×2 shifted for energies, which are extrapolated from a Gaussian smearing of 0.2 eV. Each energy had a search for lower electronic states. rev-vdW-DF2's also tested for a magnet, and the other methods have spin only where it found one. Wavenumbers are with the slab held still, so by the reduced mass the stretch of a bond to one of its atoms is too low, by up to about half where that atom is much the lighter. Reactants and products are each at their lowest found, and apart, from runs that aren't among those timed here. For a metal complex that any cycle doses, a whole silane, H2, O2, O3 and N2O, that is only among the forms in which it lands from the gas. Free molecules and solids were relaxed in rev-vdW-DF2 too, in cells and meshes of their own, and each method has one cutoff for them and the slab. Atoms count as bonded within 1.22 times the sum of their covalent radii plus 0.1 Å, and hollows of different stacking aren't told apart.", "search": "The learned potential PET-MAD began 18 scans and 40 guesses with the bonds half made, and refined the lowest, which it also tried at 24 other places. Another learned potential climbed from 32 copies of the lowest tops. DFT tried 4 of the lowest paths, and a lower one may exist. Moves between sites and conformers are taken to be faster than the step. One calculator jumped between all these structures, which is the likely cause of any warning on its trajectory's energy.", "known_errors": ["Against 15 barriers of small molecules on Ru, Rh, Ir and NiAl, derived from measurements (three are those of functionals that match molecular beams, one of them RPBE), the mean absolute error was 0.41 eV (46% of the mean size) in rev-vdW-DF2, 0.50 (55%) in r²SCAN+rVV10, 0.35 (39%) in optB88-vdW and 0.16 (18%) in RPBE. On average rev-vdW-DF2 put the 7 from the gas 0.56 eV (77%) too low, the 5 splittings on the surface 0.29 eV (31%) too low and the 3 recombinations 0.28 eV (22%) too high. In rev-vdW-DF2, 29 differences between them of over 0.2 eV (0.87 on average) were 58% off, and 86% had the right sign. So rev-vdW-DF2 missed our pass mark (0.2 eV and 25%, with differences under 50% off and 85% right in sign). RPBE met it. Trends between faces are barely tested. No measured case had a halogen, a precursor or a large ligand, or was on Mo or a silicide.", "In all 26 whole reactions that were checked against tabulated enthalpies (of metal halides, carbonyls and RuO₄), all four methods put the way from the gaseous precursor to the film too far uphill, by a mean 1.6 to 1.9 eV a molecule (47% to 57% of the mean size). Their spread doesn't show this error, and how it's shared among the steps is unknown.", "A random 162 steps were searched again on PET-MAD alone, about three times as hard and from another seed. In rev-vdW-DF2 its top was over 0.1 eV lower (about 14% of a typical barrier) in 24, and that much higher in 11. Only 10 of the lower ones were converged saddles that lead to the products, and those were at most 0.5 eV lower.", "As a test of the program alone, VASP made r²SCAN+rVV10 single points on the same structures for 1099 steps of smaller fragments without spin. Its barriers differed from our DFT code's by a mean 0.004 eV (0.6% of their mean size), and by at most 0.03."], "outcome": "The top is a saddle that was converged on DFT's forces, with a negative curvature along its mode. DFT relaxations from its two sides gave the structures before and after it. Those could stop at 0.05 eV/Å, so either may be a shelf and no true minimum.", "top_above_the_reactants_eV": {"rev-vdW-DF2": 0.68, "r²SCAN+rVV10": 0.76, "optB88-vdW": 0.71, "RPBE": 0.82, "range": "0.14 eV, 19% of their mean size (0.08 eV without RPBE)"}, "top_above_the_free_molecule_eV": {"rev-vdW-DF2": 0.14, "r²SCAN+rVV10": 0.14, "optB88-vdW": 0.07, "RPBE": 1.83, "range": "1.76 eV, 323% of their mean size (0.07 eV without RPBE)", "signs": "agree"}, "reaction_energy_eV": {"rev-vdW-DF2": -0.49, "r²SCAN+rVV10": -0.49, "optB88-vdW": -0.44, "RPBE": -0.6, "range": "0.16 eV, 32% of their mean size (0.05 eV without RPBE)", "signs": "agree"}, "rates": {"about": "By transition-state theory, at kT/h over the highest in free energy of the top and the two sides, with no tunnelling, diffusion or count of equivalent paths. Where two fragments meet, a constant is per site, and is to be multiplied by both coverages. The adsorbate's atoms vibrate harmonically on a rigid slab, with imaginary modes and those under 50 cm⁻¹ raised to that, which understates the entropy of what is loosely bound.", "°C": [200, 300, 400], "forward": {"rev-vdW-DF2_zero_point_change_to_the_top_eV": -0.01, "rev-vdW-DF2_prefactor_over_the_top_at_300_°C_per_s": "2.0e+12", "log10_rate_constant_per_s": {"rev-vdW-DF2": [5.1, 6.4, 7.3], "r²SCAN+rVV10": [4.2, 5.6, 6.6], "optB88-vdW": [4.8, 6.1, 7.0], "RPBE": [3.6, 5.1, 6.2], "range": [1.5, 1.3, 1.1], "range_without_RPBE": [0.9, 0.8, 0.7]}}, "backward": {"rev-vdW-DF2_zero_point_change_to_the_top_eV": -0.02, "rev-vdW-DF2_prefactor_over_the_top_at_300_°C_per_s": "2.3e+11", "log10_rate_constant_per_s": {"rev-vdW-DF2": [-0.9, 1.3, 2.7], "r²SCAN+rVV10": [-1.8, 0.5, 2.1], "optB88-vdW": [-0.7, 1.4, 2.8], "RPBE": [-3.6, -1.0, 0.8], "range": [2.9, 2.4, 2.0], "range_without_RPBE": [1.1, 0.9, 0.7]}}, "from_the_gas": {"about": "Of an ideal gas that is trapped at every collision, and then either leaves or takes this step, on 15 sites a nm².", "collisions_per_site_and_s_at_10_Pa": [5000.0, 4500.0, 4200.0], "log10_chance_per_collision": {"rev-vdW-DF2": [-7.9, -7.5, -7.2], "r²SCAN+rVV10": [-7.8, -7.5, -7.2], "optB88-vdW": [-7.1, -6.9, -6.7], "RPBE": [-25.9, -22.4, -19.9], "range": [18.8, 15.5, 13.2], "range_without_RPBE": [0.8, 0.6, 0.5]}}}, "in_rev-vdW-DF2": {"apart": {"Mo(CO)6*": "Mo to 1 Si; C to 2 Si; O to 1 Si", "Mo(CO)5*": "Mo to 1 Si", "CO*": "C to 1 Mo"}, "along_the_path": {"before": {"eV_against_the_top_on_the_structures_mesh": -0.67, "parting_Mo1–C12_Å": 2.33, "bonded": "Mo to 1 Si; C to 2 Si; O to 1 Si"}, "top": {"eV_against_the_top_on_the_structures_mesh": 0.0, "parting_Mo1–C12_Å": 3.1, "bonded": "Mo to 1 Si; C to 2 Si; O to 1 Si"}, "after": {"eV_against_the_top_on_the_structures_mesh": -0.27, "parting_Mo1–C12_Å": 3.57, "bonded": "Mo to 2 Si; C to 3 Si; O to 1 Si"}}, "at_the_top": {"bonds_to_the_slab_Å": {"Mo1–Si(s)": [2.8], "C12–Si(s)": [1.84, 1.9], "O13–Si(s)": [1.86]}, "own_bonds_Å": {"Mo1–C2": 1.97, "C2–O3": 1.16, "Mo1–C4": 2.07, "C4–O5": 1.15, "Mo1–C6": 2.05, "C6–O7": 1.16, "Mo1–C8": 2.06, "C8–O9": 1.15, "Mo1–C10": 2.06, "C10–O11": 1.16, "C12–O13": 1.31}, "bader_charge_e": -2.08, "bader_charges_e": {"Mo1": 1.28, "C2": 0.85, "O3": -1.1, "C4": 0.84, "O5": -1.12, "C6": 0.81, "O7": -1.13, "C8": 0.87, "O9": -1.1, "C10": 0.8, "O11": -1.14, "C12": -0.71, "O13": -1.25}, "work_function_eV": {"clean": 4.59, "with_it": 4.99}, "largest_move_of_a_slab_atom_Å": 0.4, "wavenumbers_cm-1": "37i 25 30 52 59 64 70 78 83 89 95 104 119 210 308 332 355 372 378 379 385 404 405 421 457 462 491 504 521 562 566 594 666 1163 1926 1940 1961 1980 2036", "structure_Å": "Mo1 0.00 0.00 2.52; C2 -0.23 0.57 4.40; O3 -0.38 0.90 5.49; C4 2.06 -0.04 2.73; O5 3.19 -0.09 2.93; C6 -2.05 -0.08 2.46; O7 -3.20 -0.15 2.55; C8 -0.06 -1.87 3.38; O9 -0.12 -2.84 3.99; C10 0.07 2.03 2.23; O11 0.12 3.19 2.32; C12 0.87 -2.43 0.81; O13 1.22 -3.58 1.34; Si(s) -0.64 -1.44 0.21; Si(s) 1.97 -1.59 -0.41; Si(s) 2.37 -4.35 0.09"}}, "notes": ["Whatever has over nine atoms other than H is in a wider cell than the rest. Each energy is taken against its own cell's clean slab.", "In RPBE the reactant lies above the free molecule at this structure, so that method's rates here mean little."], "run_times": ["a search for a fragment's poses with the learned potential PET-MAD (125 atoms): 2,367 s on 16 vCPUs (AMD EPYC).", "a search for a step's saddles with the learned potential PET-MAD (125 atoms): 2,183 s on 16 vCPUs (AMD EPYC).", "rev-vdW-DF2 search for a saddle and its ends in our DFT code, with the learned potential PET-MAD choosing the steps, 2 runs (125 atoms): 1,665 to 1,958 s each on 16 vCPUs (AMD EPYC).", "rev-vdW-DF2 relaxation of a slab in our DFT code (112 atoms): 64 s on 16 vCPUs (AMD EPYC).", "rev-vdW-DF2 single point on a slab in our DFT code, with a search for lower electronic states, 3 runs (112 to 125 atoms): 41 to 309 s each on 16 vCPUs (AMD EPYC).", "r²SCAN+rVV10 single point on a slab in our DFT code, with a search for lower electronic states, 2 runs (112 to 125 atoms): 120 to 123 s each on 16 vCPUs (AMD EPYC).", "optB88-vdW single point on a slab in our DFT code, with a search for lower electronic states, 2 runs (112 to 125 atoms): 40 to 64 s each on 16 vCPUs (AMD EPYC).", "RPBE single point on a slab in our DFT code, with a search for lower electronic states, 2 runs (112 to 125 atoms): 36 to 54 s each on 16 vCPUs (AMD EPYC).", "searches for saddles and their ends with a learned potential, and not DFT (125 atoms): 34 s on one shared H100.", "rev-vdW-DF2 force constants of an adsorbate by finite differences in our DFT code, 3 runs (125 atoms): 681 to 829 s each on 16 vCPUs (AMD EPYC)."]}